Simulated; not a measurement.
{"formula": "Ca2Pd3AgAs4", "space_group": "P-4m2", "property": "electric field gradients and quadrupole couplings", "method": {"name": "r²SCAN", "program": "dft", "known_error": "In our tests on 74 crystals, 83 quadrupole couplings of various elements lay typically 10% from the measured ones, and within 25% four times in five, though small ones can be far off."}, "notes": ["The gradients are for atoms at rest. Vzz is the tensor's principal value of largest size. A coupling is the size of eQVzz/h, for the isotope's tabulated quadrupole moment Q (Stone, IAEA, INDC(NDS)-0833, 2021). A site's number counts its element's sites in the structure's order."], "caution": "Some of these results are doubtful; see the notes after them.", "values": {"sites": {"Ca": {"Vzz_1e21_V_per_m2": 0.62, "asymmetry": 0.39, "isotope": "43Ca", "quadrupole_coupling_size_MHz": 0.615, "highest_NQR_line_MHz": 0.13}, "Pd1": {"Vzz_1e21_V_per_m2": null}, "Pd2": {"Vzz_1e21_V_per_m2": null}, "Ag": {"Vzz_1e21_V_per_m2": 0.38, "asymmetry": 0.0}, "As1": {"Vzz_1e21_V_per_m2": -10.4, "asymmetry": 0.0, "Vzz_axis": "along c", "isotope": "75As", "quadrupole_coupling_size_MHz": 78.5, "highest_NQR_line_MHz": 39.2}, "As2": {"Vzz_1e21_V_per_m2": -10.1, "asymmetry": 0.0, "Vzz_axis": "along c", "isotope": "75As", "quadrupole_coupling_size_MHz": 76.2, "highest_NQR_line_MHz": 38.1}, "As3": {"Vzz_1e21_V_per_m2": -0.9, "asymmetry": 0.73, "Vzz_axis": "at right angles to c", "isotope": "75As", "quadrupole_coupling_size_MHz": 6.77, "highest_NQR_line_MHz": 3.67}}}, "structure": {"cell": {"a": 4.351, "c": 10.352}, "sites": [["Ca", "2g", 0, 0.5, 0.2515], ["Pd", "1a", 0, 0, 0], ["Pd", "2g", 0, 0.5, 0.6213], ["Ag", "1b", 0.5, 0.5, 0], ["As", "1c", 0.5, 0.5, 0.5], ["As", "1d", 0, 0, 0.5], ["As", "2g", 0, 0.5, 0.8569]], "relaxed_in": "r²SCAN", "starting_structure": "a calculated one from the Alexandria database"}, "ground_state": {"method": "r²SCAN", "program": "dft", "energy_above_hull_meV_per_atom": 59, "magnetic_order": "none"}, "notes_on_the_results": {"notes": ["In 10²¹ V/m², Vzz comes out as +0.49 (asymmetry 0.00) at Pd1 and −3.29 (asymmetry 0.27) at Pd2. That isn't given as a value, since it's what is left of large parts that cancel, on which our codes have disagreed.", "At As3, a coarser mesh of k-points changes the gradient by 7%.", "By Löwdin's projections, As1's p orbital along the axis of Vzz holds 1.33 electrons, and the two across it 1.11 each on average; As2's p orbital along the axis of Vzz holds 1.33 electrons, and the two across it 1.12 each on average; As3's p orbital along the axis of Vzz holds 1.36 electrons, and the two across it 1.30 each on average. These counts move charge from anions to cations, so they compare only between sites with like neighbours, and to about 0.03 electron. In our tests such counts followed large changes of a gradient, but not always those of about 10%.", "At Ca and Ag, a coarser mesh of k-points may change the gradient by up to a quarter, or by 0.04 × 10²¹ V/m² where it is small."]}, "run_times": {"this_property": ["r²SCAN single point with electric field gradients (10 atoms, 2,000 k-points): 17 s on 16 vCPUs (AMD EPYC).", "r²SCAN single point with electric field gradients (10 atoms, 968 k-points): 42 s on 4 vCPUs (AMD EPYC).", "r²SCAN single point (10 atoms, 432 k-points): 35 s on 4 vCPUs (AMD EPYC).", "Together these used 9.7 vCPU-minutes."]}}